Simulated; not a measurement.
{"material": "amorphous SiO₂/largely crystalline HfO₂ with an oxide layer of 50% Cs and 50% Te", "family": "dipole layers between amorphous silica and largely crystalline hafnia", "design": {"dopant": "Te", "codopant": "Cs", "share": 50}, "added_cations_1e14_per_cm2": {"Cs": 3.63, "Te": 3.63}, "method": "Learned potentials made this structure. NEP89 quenched the two films, and PET-MAD relaxed them, and then, with every mass set to 25 u, melted the middle of the stack at 5000 K, held it at 3200 K for 4.5 ps, cooled it to 1400 K in 9 ps and then to 100 K, and relaxed it. r²SCAN at 500 eV (PAW, Γ point, dipole correction) then relaxed it for up to 12 steps, towards 0.12 eV/Å. Atoms tagged 0 stayed where the potentials put them, and those tagged 2 moved as one body. The undoped stacks' and crystalline oxides' values were calculated beforehand in the DFT code, with the same PAW files. A threshold shift is the vacuum step of a blank, which is the same stack with a layer of HfO₂, less this stack's.", "check_against_measurements": "This method missed its check: for six elements, differences between mean shifts were 0.32 V off, where 0.25 was allowed and predicting no change gives 0.44. That supports a large change's direction, and not its size. The other quantities are unchecked. No measured shift was compared for Cs. No measured shift was compared for Te.", "limits": "There is no silicon channel, gate metal or fixed charge, and the layer was put at the interface by hand. The potentials have no explicit long-range electrostatics. PET-MAD's energies favour large dipoles more than r²SCAN's do, so it probably exaggerates differences between layers. The slab's free faces can set its gap. The melt's height is fixed by an assumed volume for each oxide, which the added thickness mostly repeats.", "note": "This is one small glass. Its step scatters from glass to glass by 0.6 to 1.2 V, depending on the layer, so only the mean of many is a prediction. A state's shares are as the DFT code divides it among the atoms, and another division would give other shares.", "zero_of_the_shifts": "The blank only adds HfO₂ to HfO₂, which should shift nothing, yet its vacuum step lies 0.26 ± 0.05 V from that of the stack with no layer, for an unknown cause. So the zero of these shifts is unsure by about that much, and those from the blank were mostly more negative than the measured ones.", "threshold_shift_of_all_cells_V": {"mean": -1.445, "standard_error": 0.093, "cells": 127, "mean_from_the_stack_with_no_layer": -1.183}, "r2SCAN": {"vacuum_step_hafnia_less_silica_eV": -0.317, "slab_gap_eV": 3.402, "highest_filled_state_shares": {"Si": 0.0, "O": 0.95, "Hf": 0.05, "Te": 0.0, "Cs": 0.0}, "lowest_empty_state_shares": {"Si": 0.01, "O": 0.45, "Hf": 0.05, "Te": 0.45, "Cs": 0.04}, "threshold_shift_V": -1.288, "largest_force_left_eV_per_angstrom": 0.111, "dopants": {"Cs": {"effective_coordination_number": 5.55, "oxygen_bond_angstrom": 3.101, "share_of_its_oxygens_on_Si": 0.5, "share_of_its_oxygens_on_Hf": 0.4}, "Te": {"effective_coordination_number": 3.1, "oxygen_bond_angstrom": 1.917, "share_of_its_oxygens_on_Si": 0.38, "share_of_its_oxygens_on_Hf": 0.38}}, "Si_O_Si_bridges": 43, "oxygens_on_one_Si": 10, "O_O_bonds": 0}, "structure_from_the_learned_potentials": {"cell_angstrom": [10.5, 10.5, 30.0], "elements": "Si Si O O Si O O Si O Si Si Si O O O O Si Si O O O O Si O O O O O Si O Si O O O O O Si O Si O Si O O O O O O O O O Si O Si Si Si Si O Si O O O O O Si Si O O O O O O Si O Hf O Hf O O O O O O O O O Hf O Hf Hf O O O O O O Hf Hf O Hf Hf O O O O O O Hf Hf O Hf Hf Hf O O Hf O Hf O O Hf O Hf O O Hf Hf O Hf O O O O O O Hf O O O O Hf O Hf O O O O Te Cs Cs O O Te Cs Te O O O O O Cs Te O", "tags": "011000010001101000101101010110100101011010111000000101110001111011010101222121111121211212211212111121122221112122212222222212112221112211221111111111111111111111", "positions_angstrom": [[4.136, 7.156, 6.229], [7.436, 0.523, 10.856], [7.341, 1.904, 10.037], [8.192, 3.64, 8.547], [0.783, 10.255, 5.881], [3.46, 0.611, 8.913], [5.888, 6.121, 8.447], [3.808, 6.436, 11.532], [10.328, 5.417, 7.825], [1.398, 2.364, 6.374], [1.23, 7.497, 5.8], [5.296, 7.061, 14.252], [5.78, 0.204, 10.832], [1.045, 3.868, 5.95], [4.275, 2.436, 10.47], [9.166, 0.664, 8.746], [3.33, 0.616, 7.305], [4.938, 7.411, 8.844], [4.816, 6.51, 12.773], [4.761, 0.127, 6.766], [2.286, 0.048, 20.884], [8.17, 4.971, 13.635], [5.347, 4.935, 7.425], [3.225, 0.213, 11.476], [4.253, 4.158, 8.334], [6.49, 8.062, 14.363], [7.31, 9.97, 6.982], [1.036, 6.316, 9.923], [9.846, 9.047, 10.214], [4.71, 5.647, 6.11], [7.57, 3.503, 10.006], [0.608, 2.029, 7.755], [0.932, 1.259, 5.245], [0.529, 10.144, 9.759], [3.703, 7.352, 7.787], [3.713, 4.944, 10.885], [5.804, 9.42, 7.05], [6.132, 4.19, 10.216], [9.203, 4.535, 12.517], [8.168, 1.87, 6.6], [0.132, 1.157, 9.138], [9.794, 10.191, 6.477], [8.394, 1.115, 12.121], [2.664, 0.124, 17.799], [2.302, 6.845, 12.069], [0.265, 6.257, 5.356], [1.03, 7.616, 7.429], [5.348, 8.243, 5.982], [2.071, 10.156, 6.899], [5.714, 8.797, 8.554], [7.937, 3.423, 6.973], [10.477, 2.065, 10.484], [8.584, 0.428, 7.224], [4.253, 0.828, 10.378], [4.558, 3.93, 9.95], [0.793, 6.754, 11.466], [6.418, 3.913, 6.797], [10.377, 4.962, 6.263], [2.784, 7.264, 5.372], [4.37, 7.411, 10.353], [0.008, 8.208, 11.492], [8.551, 4.208, 11.061], [9.992, 3.125, 12.873], [0.256, 6.779, 8.594], [8.993, 1.251, 17.898], [8.335, 9.655, 10.574], [2.973, 2.084, 6.676], [9.626, 7.865, 9.103], [0.846, 8.879, 5.03], [10.387, 5.696, 12.313], [8.918, 4.305, 6.018], [9.946, 1.746, 12.027], [3.63, 0.26, 24.906], [10.25, 7.257, 23.443], [6.116, 2.008, 23.143], [8.551, 5.727, 20.836], [6.114, 5.507, 23.15], [4.717, 7.205, 21.365], [5.517, 0.583, 17.382], [7.515, 4.696, 19.399], [9.787, 3.736, 21.251], [0.326, 3.953, 17.65], [0.864, 9.006, 23.151], [7.61, 7.416, 20.506], [0.862, 5.508, 23.156], [0.887, 7.183, 19.776], [5.592, 5.635, 15.118], [2.337, 2.008, 24.535], [5.971, 0.414, 19.523], [8.878, 3.756, 24.911], [8.839, 2.013, 22.947], [2.173, 8.62, 19.118], [9.992, 0.325, 21.171], [3.592, 2.015, 22.951], [8.491, 2.37, 16.817], [10.249, 3.758, 23.44], [3.185, 1.914, 20.862], [2.253, 3.756, 21.124], [0.774, 3.796, 19.687], [8.54, 1.792, 20.93], [6.114, 9.007, 23.148], [10.138, 8.853, 19.372], [9.836, 5.652, 19.286], [3.59, 9.006, 22.954], [3.628, 3.757, 24.909], [8.836, 5.506, 22.955], [2.336, 5.506, 24.54], [3.605, 8.88, 20.778], [7.424, 10.496, 21.005], [8.765, 9.008, 20.842], [2.336, 9.006, 24.538], [1.078, 10.416, 19.185], [8.878, 0.26, 24.901], [8.877, 7.257, 24.913], [7.585, 9.006, 24.536], [2.722, 2.044, 13.699], [10.253, 0.258, 23.434], [6.437, 3.756, 24.961], [3.587, 5.506, 22.953], [7.587, 2.008, 24.531], [3.627, 7.256, 24.908], [5.002, 0.258, 23.437], [6.439, 0.259, 24.961], [1.187, 3.756, 24.967], [3.474, 5.533, 20.824], [7.585, 5.506, 24.538], [7.864, 0.255, 18.483], [5.665, 3.813, 19.237], [1.19, 0.258, 24.961], [1.187, 7.259, 24.971], [6.437, 7.258, 24.964], [6.787, 2.284, 20.118], [4.743, 0.409, 21.288], [4.978, 9.209, 19.372], [4.999, 3.757, 23.436], [8.839, 9.004, 22.953], [4.81, 3.799, 21.221], [1.915, 5.489, 19.333], [0.865, 2.009, 23.148], [5.0, 7.255, 23.437], [4.347, 2.049, 19.082], [8.917, 4.14, 17.843], [9.348, 2.391, 19.141], [1.572, 1.967, 19.477], [2.228, 7.237, 21.212], [3.882, 7.563, 14.938], [3.86, 1.35, 17.034], [6.452, 7.373, 17.813], [2.161, 4.69, 15.357], [3.72, 10.41, 15.502], [6.063, 3.846, 17.147], [3.199, 8.714, 16.423], [9.384, 7.742, 14.597], [6.867, 4.25, 15.385], [8.22, 5.241, 16.29], [4.588, 5.425, 19.159], [10.362, 0.494, 17.63], [1.483, 8.507, 15.874], [10.022, 7.208, 21.367], [6.892, 0.334, 14.802], [2.317, 0.358, 13.213], [0.428, 0.628, 12.678]]}, "structure_after_r2SCAN": {"cell_angstrom": [10.5, 10.5, 30.0], "elements": "Si Si O O Si O O Si O Si Si Si O O O O Si Si O O O O Si O O O O O Si O Si O O O O O Si O Si O Si O O O O O O O O O Si O Si Si Si Si O Si O O O O O Si Si O O O O O O Si O Hf O Hf O O O O O O O O O Hf O Hf Hf O O O O O O Hf Hf O Hf Hf O O O O O O Hf Hf O Hf Hf Hf O O Hf O Hf O O Hf O Hf O O Hf Hf O Hf O O O O O O Hf O O O O Hf O Hf O O O O Te Cs Cs O O Te Cs Te O O O O O Cs Te O", "tags": "011000010001101000101101010110100101011010111000000101110001111011010101222121111121211212211212111121122221112122212222222212112221112211221111111111111111111111", "positions_angstrom": [[4.136, 7.156, 6.229], [7.465, 0.525, 10.842], [7.331, 1.904, 10.023], [8.192, 3.64, 8.547], [0.783, 10.255, 5.881], [3.46, 0.611, 8.913], [5.888, 6.121, 8.447], [3.835, 6.407, 11.508], [10.328, 5.417, 7.825], [1.398, 2.364, 6.374], [1.23, 7.497, 5.8], [5.401, 6.946, 14.161], [5.812, 0.19, 10.811], [1.045, 3.868, 5.95], [4.291, 2.414, 10.459], [9.166, 0.664, 8.746], [3.33, 0.616, 7.305], [4.938, 7.411, 8.844], [4.914, 6.418, 12.677], [4.761, 0.127, 6.766], [2.474, -0.06, 20.645], [8.195, 4.981, 13.54], [5.347, 4.935, 7.425], [3.27, 0.178, 11.485], [4.253, 4.158, 8.334], [6.613, 7.924, 14.284], [7.31, 9.97, 6.982], [1.079, 6.336, 9.898], [9.866, 9.036, 10.209], [4.71, 5.647, 6.11], [7.575, 3.499, 10.005], [0.608, 2.029, 7.755], [0.932, 1.259, 5.245], [0.539, 10.127, 9.716], [3.703, 7.352, 7.787], [3.699, 4.924, 10.852], [5.804, 9.42, 7.05], [6.137, 4.186, 10.216], [9.254, 4.534, 12.462], [8.168, 1.87, 6.6], [0.141, 1.147, 9.133], [9.794, 10.191, 6.477], [8.438, 1.135, 12.077], [2.842, 0.031, 17.603], [2.346, 6.837, 12.06], [0.265, 6.257, 5.356], [1.03, 7.616, 7.429], [5.348, 8.243, 5.982], [2.071, 10.156, 6.899], [5.714, 8.797, 8.554], [7.937, 3.423, 6.973], [10.519, 2.06, 10.466], [8.584, 0.428, 7.224], [4.274, 0.803, 10.38], [4.565, 3.908, 9.946], [0.841, 6.759, 11.447], [6.418, 3.913, 6.797], [10.377, 4.962, 6.263], [2.784, 7.264, 5.372], [4.364, 7.408, 10.338], [0.054, 8.208, 11.472], [8.597, 4.198, 11.012], [10.037, 3.132, 12.839], [0.256, 6.779, 8.594], [9.173, 1.158, 17.614], [8.363, 9.651, 10.569], [2.973, 2.084, 6.676], [9.62, 7.849, 9.103], [0.846, 8.879, 5.03], [10.439, 5.685, 12.263], [8.918, 4.305, 6.018], [9.996, 1.745, 12.011], [3.835, 0.136, 24.652], [10.455, 7.133, 23.188], [6.321, 1.884, 22.888], [8.758, 5.595, 20.589], [6.318, 5.383, 22.895], [4.916, 7.093, 21.106], [5.631, 0.469, 17.118], [7.705, 4.573, 19.153], [9.985, 3.612, 20.989], [0.543, 3.872, 17.386], [1.069, 8.882, 22.896], [7.814, 7.277, 20.26], [1.067, 5.384, 22.901], [1.094, 7.065, 19.524], [5.658, 5.505, 14.998], [2.542, 1.884, 24.28], [6.159, 0.302, 19.24], [9.083, 3.632, 24.656], [9.044, 1.889, 22.692], [2.361, 8.521, 18.886], [10.2, 0.203, 20.881], [3.797, 1.891, 22.696], [8.69, 2.292, 16.538], [10.454, 3.634, 23.185], [3.376, 1.795, 20.623], [2.445, 3.64, 20.885], [0.988, 3.681, 19.444], [8.744, 1.669, 20.674], [6.319, 8.883, 22.893], [10.313, 8.717, 19.11], [10.035, 5.525, 19.033], [3.795, 8.882, 22.699], [3.833, 3.633, 24.654], [9.041, 5.383, 22.7], [2.541, 5.382, 24.285], [3.804, 8.772, 20.529], [7.641, 10.357, 20.677], [8.961, 8.857, 20.598], [2.54, 8.882, 24.283], [1.228, 10.309, 18.971], [9.083, 0.136, 24.646], [9.082, 7.133, 24.658], [7.79, 8.882, 24.281], [2.772, 1.971, 13.672], [10.458, 0.134, 23.179], [6.642, 3.632, 24.706], [3.792, 5.383, 22.698], [7.792, 1.884, 24.276], [3.832, 7.133, 24.653], [5.207, 0.134, 23.182], [6.644, 0.135, 24.706], [1.392, 3.632, 24.712], [3.675, 5.425, 20.58], [7.79, 5.382, 24.283], [8.014, 0.162, 18.13], [5.858, 3.694, 19.016], [1.394, 0.134, 24.706], [1.392, 7.136, 24.716], [6.642, 7.134, 24.708], [6.984, 2.156, 19.875], [4.945, 0.297, 21.022], [5.174, 9.095, 19.116], [5.204, 3.633, 23.181], [9.044, 8.88, 22.698], [5.007, 3.674, 20.974], [2.125, 5.375, 19.094], [1.07, 1.885, 22.893], [5.204, 7.131, 23.182], [4.52, 1.947, 18.828], [9.142, 4.039, 17.61], [9.526, 2.278, 18.873], [1.763, 1.857, 19.229], [2.423, 7.126, 20.964], [3.982, 7.486, 14.793], [3.994, 1.273, 16.819], [6.607, 7.244, 17.612], [2.32, 4.635, 15.141], [3.811, 10.321, 15.288], [6.126, 3.64, 16.92], [3.359, 8.635, 16.287], [9.509, 7.627, 14.705], [6.942, 4.124, 15.222], [8.278, 5.108, 16.136], [4.794, 5.314, 18.925], [10.55, 0.399, 17.377], [1.638, 8.392, 15.806], [10.229, 7.074, 21.111], [7.038, 0.175, 14.661], [2.345, 0.292, 13.214], [0.468, 0.627, 12.656]]}, "run_times": ["melt and quench of 2 cells with the learned potential PET-MAD, 64 runs (162 atoms): 2,031 to 5,428 s each on 4 vCPUs (AMD EPYC, Intel Xeon).", "r²SCAN relaxation, 127 runs (162 atoms): 138 to 1,164 s each on 16 vCPUs (AMD EPYC, Intel Xeon).", "HSE06 single point, 4 runs (162 atoms): 661 to 1,314 s each on 16 vCPUs (AMD EPYC, Intel Xeon)."]}